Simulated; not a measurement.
{"formula": "Bi4Si3O12", "space_group": "I-43d", "property": "the elastic constants, and the bulk, shear and Young's moduli", "method": {"name": "small strains, starting from the crystal as relaxed in revPBE+D3", "program": "our DFT code", "run_in": "revPBE+D3", "as_run": ["Our DFT code strained the relaxed crystal, in revPBE+D3."], "in_general": "The cell is strained slightly along each independent direction, its atoms are relaxed, and the elastic constants are read from the stresses, in the ground state's own method and magnetic order. The moduli are Hill's means for a dense polycrystal at 0 K. They say how a perfect crystal gives at first, and nothing of when it yields or breaks. Our DFT code, VASP or ABINIT gives the forces and stresses, and our own scripts fit the constants to them. Outside our DFT code they also relax the atoms, and they correct VASP's stress for its cutoff."}, "notes": ["Our DFT code strained the relaxed crystal, in revPBE+D3."], "structure": {"cell": {"a": 10.303}, "sites": [["Bi", "16c", 0.0806, 0.0806, 0.0806], ["Si", "12a", 0.375, 0, 0.25], ["O", "48e", 0.0385, 0.1197, 0.6898]], "relaxed_in": "revPBE+D3", "starting_structure": "a measured one from the Crystallography Open Database"}, "values": {"bulk_modulus_in_GPa": 67, "shear_modulus_in_GPa": 53, "Young's_modulus_in_GPa": 127}, "notes_on_the_results": {"notes": ["Elastic constants in GPa (atoms relaxed under strains of about 1%): C₁₁ = 146, C₁₂ = 27.8, C₄₄ = 50.0.", "A polycrystal, by Hill's mean: bulk modulus 67.1 GPa, shear modulus 53.4 GPa, Young's modulus 127 GPa, Poisson's ratio 0.19."]}, "run_times": {"this_calculation": ["Our DFT code, revPBE+D3 relaxation in a fixed cell for the elastic constants, 3 runs (38 atoms, 32 k-points): from 6 s (1 step) to 1.8 min (8 steps) on 16 vCPUs, summing to 2.7 min."]}}